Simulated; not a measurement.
{"formula": "CaY2S4", "space_group": "Cmcm", "property": "orbital make-up of the electronic states", "method": {"name": "r²SCAN, with Löwdin's projections of the states", "program": "our DFT code", "known_error": "In our tests on 61 crystals, our DFT code and VASP agreed within 0.05 eV on a centre and 1 point on a share nine times in ten, but another choice of orbitals often changes a share by 10 to 60% of itself, and typically moves a centre by 0.1 eV, or by 0.3 for an early metal's d and 0.7 for a metal's p."}, "notes": ["Our DFT code projects the states on free atoms' orbitals, made orthogonal by Löwdin's method, and our own script averages over energy, so counts and shares are approximate.", "A shell's centre is the mean energy of the middle 80% of its filled states, over all its element's atoms, and its marks are the means around their 10% and 90% points. Its count includes its share of the bonds, so a formally empty shell has one too.", "Energies are from the valence-band top, and states are counted down to −17 eV. A shell may have gaps between its marks, so its centre is a mean and needn't be a level. Weight in a distant band can pull a mark far out, and the centre too.", "The shares of the highest filled and the lowest empty state are means over any states that are degenerate with them. Those within 0.3 eV can differ, since a flatter band nearby can outweigh that state.", "The rest of the states lies in shells that aren't named, such as most elements' outer s, or in no orbital, as between the atoms. Most metals' empty p shells aren't projected on, so their neighbours' counts and shares take in part of that weight.", "The empty d shell of Ca is projected on for the shares, and not for the counts.", "The d shells of Ca and Y are wide enough to take in part of the neighbours' states, so their weight in the filled states can be too high.", "The remaining notes are on the crystal's structure and ground state.", "The gap in r²SCAN is typically 20 to 30% too narrow, by our tests."], "caution": "The crystal's structure or ground state is in some doubt; see the notes after the results.", "values": {"filled_shells": {"Y 4d": {"electrons_per_atom": 1.7, "centre_eV": null, "lower_mark_eV": null, "upper_mark_eV": -1.2}, "S 3p": {"electrons_per_atom": 4.9, "centre_eV": -1.84, "lower_mark_eV": -3.2, "upper_mark_eV": -0.7}}, "shares_within_0.3_eV_of_the_valence_band_top_percent": {"S 3p": 94, "Y 4d": 3, "Ca 3d": 1, "the rest": 2}, "shares_within_0.3_eV_of_the_conduction_band_bottom_percent": {"Y 4d": 78, "S 3p": 9, "Ca 3d": 7, "the rest": 6}, "shares_of_the_highest_filled_state_percent": {"S 3p": 96, "Ca 3d": 1, "Y 4d": 1, "the rest": 2}, "shares_of_the_lowest_empty_state_percent": {"Y 4d": 77, "Ca 3d": 10, "S 3p": 8, "the rest": 5}}, "structure": {"cell": {"a": 3.897, "b": 12.9, "c": 13.263}, "sites": [["Ca", "4c", 0, 0.1137, 0.25], ["Y", "8f", 0, 0.3662, 0.0715], ["S", "4a", 0, 0, 0], ["S", "4c", 0, 0.4611, 0.25], ["S", "8f", 0, 0.2727, 0.6177]], "relaxed_in": "r²SCAN", "starting_structure": "a calculated one from the Alexandria database"}, "ground_state": {"method": "r²SCAN", "program": "our DFT code", "energy_above_hull_meV_per_atom": 15, "magnetic_order": "none"}, "notes_on_the_results": {"notes": ["Part of Y 4d lies far down, among the s bands, which pull its lower mark down to −11.5 eV, and can pull its centre too, which comes out at −3.26 eV, so neither is given as a value.", "The remaining notes are on the crystal's structure and ground state.", "The crystal lies 15 meV per atom above another structure of this formula, one from the Materials Project in space group Pnma."]}, "run_times": {"this_property": ["Our DFT code, r²SCAN single point with density of states, 2 runs (14 atoms, 147 k-points, 1,125-point k-mesh for the density of states): 30 to 31 s each on 16 vCPUs (AMD EPYC).", "Of these, the runs added for the analysis of the shells (methods run: r²SCAN) used 8.3 vCPU-minutes.", "Of these, the runs added for the analysis of the band edges (methods run: r²SCAN) used 8.0 vCPU-minutes.", "A calculation may also rest on runs that weren't added for it."]}}